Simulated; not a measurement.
{"formula": "GdRh2", "space_group": "Fd-3m", "property": "surface energy and work function", "of": {"face": "(1 0 0)", "termination": "half a plane of Gd, with 2 Rh at 0.94 Å beneath it as cut"}, "method": {"name": "r²SCAN on a slab", "program": "dft", "known_error": "In our r²SCAN tests on four faces of Fe and Ni, work functions were 0.25 to 1.0 eV too low, and Fe's mean surface energy matched measurement; other magnets' are untested."}, "notes": ["The slab was started in the crystal's magnetic order, and no other was tried at the face.", "The surface stress is rough: in our test on one face of a metal, it went from 0.8 to 1.9 N/m with the mesh and the thickness.", "The moments are sizes, for each element's outermost atoms, however deep those lie. Each is within a sphere whose radius is about 0.4 of its atom's shortest bond, so a change in that bond at the face changes the value by that alone.", "The cut leaves half of one plane on each side, and a face that ends in a whole plane can have very different values.", "The cut breaks 35.3 Gd–Rh (3.12 Å), 14.1 Rh–Rh (2.66 Å) and 7.1 Gd–Gd (3.26 Å) bonds per nm², for the two new faces together.", "The slab is bare and stoichiometric. A learned potential (PET-OMat, with Tb for Gd) chose its cut and starting positions, from which r²SCAN relaxed it. A reconstruction may have been missed, and no other thickness was tried.", "The remaining notes are on the crystal's structure and ground state.", "r²SCAN can choose the wrong magnetic order in a metal."], "structure": {"origin_choice": 2, "cell": {"a": 7.523}, "sites": [["Gd", "8a", 0.125, 0.125, 0.125], ["Rh", "16d", 0.5, 0.5, 0.5]], "relaxed_in": "r²SCAN", "starting_structure": "a calculated one from the Materials Project", "slab": {"atoms": 36, "thickness_A": 11.3, "surface_cell": {"a": 7.52, "b": 7.52, "gamma": 90.0}}}, "values": {"surface_energy_J_per_m2": 1.84, "work_function_eV": 3.57, "tensile_surface_stress_averaged_over_directions_N_per_m": 1.7, "outer_atoms_move_out_from_slab_middle_A": {"Gd": -0.23}, "moment_within_spheres_of_topmost_atoms_μB": {"Gd": 7.11}, "their_moment_within_spheres_in_the_crystal_μB": {"Gd": 7.13}}, "ground_state": {"method": "r²SCAN", "program": "dft", "energy_above_hull_meV_per_atom": 0, "magnetic_order": "ferromagnetic"}, "notes_on_the_results": {"notes": ["Another cut of this face gives 1.98 J/m², as the mean of its two sides.", "Another cut of this face gives 1.92 J/m²."]}, "run_times": {"this_property": ["The learned potential PET-OMat, first guess at the structure, which DFT may not use (6 atoms): 8 s on 4 vCPUs (AMD EPYC).", "The learned potential PET-OMat, screening and relaxations of candidate slabs, 3 runs (at most 96 atoms): from 52 s (1 face) to 91 s (7 faces) on 16 vCPUs (AMD EPYC), summing to 3.4 min.", "r²SCAN relaxation in a fixed cell, 8 runs (spin-polarised, cell with vacuum): from 33 s (18 atoms, 49 k-points, 4 steps) to 4.1 min (60 atoms, 21 k-points, 5 steps) on 16 vCPUs (AMD EPYC), summing to 18 min.", "r²SCAN single point, 12 runs (spin-polarised): from 39 s (18 atoms, 121 k-points, cell with vacuum) to 5.7 min (60 atoms, 44 k-points, cell with vacuum) on 16 vCPUs (AMD EPYC), summing to 34 min.", "r²SCAN single point, 3 runs (6 atoms, spin-polarised): from 1.7 min (1,815 k-points) to 3.0 min (1,914 k-points) on 4 vCPUs (AMD EPYC), summing to 6.8 min.", "Together these used 15 vCPU-hours.", "These runs were for 8 cuts of its faces together."]}}